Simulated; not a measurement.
{"property": "adsorption energy", "adsorbate": "TaF5", "adsorbate_name": "tantalum pentafluoride", "adsorbate_formula": "F5Ta", "surface": "bare Ir(111)", "series": ["Adsorption of compounds of Ta on bare Ir(111), changing the ligands", "Adsorption of TaF5 on the close-packed faces of bare metals, changing the metal"], "definition": "The energy of the slab with one adsorbate, less those of the relaxed clean slab and the free adsorbate, so that a negative one means binding. It has no zero-point, thermal or spin–orbit term.", "method": "Plane-wave PAW DFT, with a dipole correction and Gaussian smearing of 0.2 eV, extrapolated to none. r²SCAN+rVV10 relaxed the slabs at a cutoff of 570 eV with a shifted 2×2 mesh, and their energies are single points with a shifted 3×3 mesh. rev-vdW-DF2 and vdW-DF2 each relaxed the lowest structure and its references again, with no search of its own (so a looser form may be lower in it) and with the slab scaled to its own lattice, at 510 eV (570 for vdW-DF2). The free adsorbate is in a box, at Γ with 0.01 eV of smearing. The DFT code's cutoffs are the middle of a smooth edge, and its single points have its search for lower electronic states. The slab's runs have no spin.", "slab": "The slab was cut from the bulk crystal, with 4 atomic layers. The lowest 2 are held at the bulk's places. Its cell has 64 Ir, and one adsorbate on one side, which is 0.98 per nm².", "search": "The learned potential PET-MAD with D3 and another learned potential proposed poses from 208 starts and 48 further moves. DFT took a few steps in 9 trials, and went on to relax 4. The search was for the whole molecule, and didn't look for its reactions, whose products may lie much lower. Starts were put in contact, so a barrier may lie between the gas and a structure here.", "known_errors": "Against 16 measured energies of NH₃ and small organic molecules on Cu, Ag, Au and Pt, r²SCAN+rVV10 failed our check. It missed them by 0.22 eV on average (31% of their mean), always binding too strongly, and changes between like cases by 0.22 eV (42%). The other methods' errors in the energies were 11% in rev-vdW-DF2, 34% in vdW-DF2 and 55% in RPBE (4 cases). None of those adsorbates had F or Ta. Against the RPA on its own structures, on Cu, Ru, Mo and TiN, r²SCAN+rVV10 bound molecules more strongly by 0.42 eV on average (44%, in 38 cases), and atoms and radicals by 0.45 eV (12%, in 17). rev-vdW-DF2 did so by 21% and 13%. In 70 random cases, two searches that were at least as thorough as this one differed by over 0.05 eV in five (by up to 1.2 eV, or about 50%), and in a sixth only one of them found a minimum with the molecule whole. So a lower structure is missed in a few per cent or more. In 25 cases, 1.3 to 2 times the area moved the energy by 0.02 eV on average (1%), and 0.19 at most. On ten metallic faces two more held layers moved CO's and O's energies by 0.06 eV on average (2%), and by 0.13 at most. ", "notes": ["The energies count from a single molecule, but its vapour can be largely dimers or larger clusters, from which it would bind less strongly."], "log10_of_the_desorption_rate_per_s": {"about": "Only an estimate, which takes the binding energy for the barrier. Its prefactor of 1e16 per second is assumed, and could be off by two or three powers of ten. Each 0.1 eV of error in the energy is about another, and r²SCAN+rVV10 mostly binds too strongly, so the true rate is probably higher, and may lie outside the range. A reaction may come first.", "150 °C": {"r²SCAN+rVV10": 5, "range_over_the_functionals": [5, 12]}, "300 °C": {"r²SCAN+rVV10": 8, "range_over_the_functionals": [8, 13]}}, "in_r²SCAN+rVV10": {"geometry": {"about": "A bond here is a distance within 0.4 Å of the sum of two covalent radii, or 0.3 Å with H.", "binding": "Its Ta is bonded to 1 Ir of the surface; 2 of its F are each bonded to 1 Ir of the surface.", "bonds_to_the_surface": {"adsorbate Ta (which had bonds to 5 F) to surface Ir": {"ang": [2.72], "bond_index_ICOBI": [0.55]}, "adsorbate F (which had bonds to 1 Ta) to surface Ir": {"ang": [2.19, 2.2], "bond_index_ICOBI": [0.17, 0.17]}}, "height_of_its_lowest_F_over_the_outermost_Ir_ang": 2.21, "its_most_changed_bonds_free_and_adsorbed_ang": {"Ta–F": [[1.842, 2.011], [1.877, 2.012], [1.842, 1.864], [1.877, 1.856]]}, "largest_move_in_the_slab_but_for_H_ang": {"Ir": 0.07}, "shortest_distance_to_its_periodic_images_ang": 7.36}, "parts_of_the_energy_eV": {"straining_the_slab": 0.09, "straining_the_adsorbate": 1.78, "joining_the_two_in_those_shapes": -2.83}, "rVV10's_term_within_the_whole_eV": -0.52, "bader_charges_e": {"net_on_the_adsorbate's_atoms": -0.26, "at_its_closest_bonds_before_and_after": {"adsorbate Ta (which had bonds to 5 F)": [3.2, 3.05], "adsorbate F (which had bonds to 1 Ta)": [-0.66, -0.7], "surface Ir": [-0.07, -0.43]}}, "dipole_of_the_free_adsorbate_debye": 0.01, "work_function_clean_and_covered_eV": [5.63, 6.25], "d_band_centre_of_the_clean_site_from_the_fermi_level_eV": {"Ir": -2.32}, "vibrations": {"about": "Harmonic and unscaled. The slab is fixed but for atoms bonded to the adsorbate (unless 6.5 or more times as heavy as their partner), so some modes are partly the slab's. The zero-point change is with all of it fixed. The adsorbed list has only modes with over 12% of their kinetic energy on the adsorbate. Modes against the surface are rough, and those under 100 cm⁻¹ aren't listed.", "free_per_cm": [738, 713, 711, 660, 649, 280, 279, 237, 204, 203, 104, 102], "adsorbed_per_cm": [689, 662, 650, 471, 426, 335, 314, 245, 221, 177, 171, 154, 141], "change_of_zero_point_energy_on_adsorption_eV": 0.0}, "structure": {"about": "In Å, from the slab's nearest atom, with z along the outward normal.", "cell_ang": [[10.844, 0.0, 0.0], [-5.422, 9.391, 0.0], [0.0, 0.0, 28.0]], "adsorbate": ["Ta -1.37 1.65 2.66", "F -1.37 0.84 4.34", "F -2.74 2.82 3.10", "F 0.03 2.80 3.08", "F -0.06 0.20 2.18", "F -2.69 0.22 2.18"], "nearest_atoms_of_the_slab": ["Ir 0.00 0.00 0.00", "Ir -2.76 0.00 0.00", "Ir -1.38 2.38 0.04", "Ir -4.11 2.38 -0.04", "Ir 1.34 2.38 -0.04", "Ir 2.70 0.01 -0.04", "Ir -5.47 0.01 -0.04", "Ir -1.38 -2.36 -0.04", "Ir -0.03 4.71 -0.03", "Ir 1.34 -2.35 -0.03", "Ir -2.73 4.71 -0.03", "Ir -4.10 -2.35 -0.04"]}}, "as_the_other_functionals_relaxed_it": {"rev-vdW-DF2": {"lattice_longer_by_percent": 0.6, "bond_from_its_Ta_to_Ir_ang": 2.79}, "vdW-DF2": {"lattice_longer_by_percent": 4.0, "binding": "Its Ta is bonded to 1 Ir of the surface.", "bond_from_its_Ta_to_Ir_ang": 3.33}}, "orbital_levels_from_the_vacuum_eV": {"about": "An empty level within 1.2 eV of the vacuum is left out.", "r²SCAN+rVV10": {"free_adsorbate": {"highest_filled": -10.66, "lowest_empty": -3.19}}}, "runs_below": "They are those on the slab with its adsorbate, and any that ran out of memory. The references' had like inputs, and are left out with their warnings. The first steps were stopped after six on purpose, which the DFT code can call a failure.", "run_times": ["relaxations with a learned potential, and not DFT (70 atoms): 21 s on one shared H100.", "search for poses with the learned potential PET-MAD-S 1.6.0 and D3 (70 atoms): 716 s on 16 vCPUs (Intel Xeon).", "r²SCAN+rVV10 first steps from several poses in the DFT code, 3 runs (70 atoms): 202 to 1,533 s each on 8 vCPUs (AMD EPYC, Intel Xeon).", "r²SCAN+rVV10 relaxation, 4 runs (70 atoms): 225 to 348 s each on 8 vCPUs (AMD EPYC).", "r²SCAN+rVV10 forces at displaced structures, for vibrations, in the DFT code (70 atoms): 4,332 s on 8 vCPUs (Intel Xeon).", "run in the DFT code that needed more memory: 1,934 s on 8 vCPUs (Intel Xeon).", "r²SCAN+rVV10 single point (70 atoms): 479 s on 16 vCPUs (Intel Xeon).", "rev-vdW-DF2 relaxation (70 atoms): 169 s on 8 vCPUs (AMD EPYC).", "rev-vdW-DF2 single point (70 atoms): 204 s on 8 vCPUs (Intel Xeon).", "vdW-DF2 relaxation (70 atoms): 648 s on 8 vCPUs (AMD EPYC).", "vdW-DF2 single point (70 atoms): 166 s on 8 vCPUs (AMD EPYC)."]}